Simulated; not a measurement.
{"formula": "SnTe", "space_group": "Fm-3m", "property": "dilute substitutional solute", "of": {"solute": "Cu"}, "method": {"name": "r²SCAN+rVV10 supercell, relaxed in a fixed cell and corrected for its strain", "program": "dft", "known_error": "In pure non-magnetic metals, plain r²SCAN missed 22 measured heats of solution by 0.13 eV on average and up to 0.5, 32 changes of volume by 0.6 Å³ and up to 3.8, with transition metals' the worst, and 18 bindings with a vacancy by 0.07 eV and up to 0.2, and all three heats at saturation were 0.3 to 0.7 eV too high; no compound was checked."}, "notes": ["One atom of Cu took the place of one of Sn or Te in a supercell of 64 atoms that repeats every 12.7 Å, and the atoms were relaxed in the fixed cell. Each of two unlike sites was calculated.", "The values leave out spin–orbit coupling.", "The remaining notes are on the crystal's structure and ground state.", "The ground state's two gaps alone don't show whether spin–orbit coupling has inverted the bands."], "caution": "Some of these results are doubtful; see the notes after them.", "structure": {"cell": {"a": 6.328}, "sites": [["Sn", "4a", 0, 0, 0], ["Te", "4b", 0.5, 0.5, 0.5]], "relaxed_in": "r²SCAN+rVV10", "starting_structure": "a measured one from the Crystallography Open Database"}, "values": {"replaces": "Sn", "heat_of_solution_from_its_element_eV": 0.28, "chemical_potential_of_the_replaced_atom_for_that_heat_from_its_element_eV": -0.49, "heat_of_solution_at_saturation_eV": 0.43, "change_of_volume_Å3_per_solute_atom": -20.4, "strongest_binding_with_a_neighbouring_vacancy_that_is_not_rare_at_that_chemical_potential_eV": null}, "ground_state": {"method": "r²SCAN+rVV10", "program": "dft", "energy_above_hull_meV_per_atom": 0, "magnetic_order": "none"}, "notes_on_the_results": {"notes": ["With a lone vacancy of Sn, a check fails. It seems to shift the Fermi level of so small a supercell, which can make its energy far too high. So any figure below for the binding energy is only as calculated, and doesn't count as a value.", "Its heat of solution on Sn is 0.28 eV, counted from fcc Cu (space group Fm-3m). That is for the growth of the host that favours the solute most, with a chemical potential, counted from the element at 0 K, of −0.49 eV for Sn, in equilibrium with solid Sn₄Te₅ (structure by analogy). The heat would be 1.64 eV on Te, in the growth that favours each. So those differences needn't be site preferences. The Cu prefers the site of Sn to that of Te by 1.85 eV where the host is grown poorest in Sn, and the site of Sn to that of Te by 0.86 eV where it is poorest in Te. At saturation the heat on Sn is 0.43 eV, with chemical potentials, counted from the elements at 0 K, of −0.15 eV for Cu and −0.49 eV for Sn, in equilibrium with solid Cu₅Sn₂Te₇ from the Materials Project. The higher the heat at saturation, the less dissolves.", "With the Cu on Sn, relaxing moves the nearest atoms: 6 Te by between 0.10 Å inwards and 0.02 Å outwards. The Cu ends 1.35 Å off the site, and as nearest neighbours has 3 Te at 2.55 Å. By the cell's stress and the host's bulk modulus, each atom of Cu would shrink the crystal by 20.4 Å³, or 64% of a mean atom's volume. For the fixed cell's strain, 0.02 eV has been taken off its energy there. For a large misfit, larger cells changed the heats by up to 0.2 eV in our three tests, and may change them by more. The solute is set against the supercell relaxed without it, which lies 0.04 eV under the undistorted crystal. The Cu has next to no moment.", "On Te the Cu would change the volume by −36.0 Å³, and has 6 Sn at 2.68 to 2.80 Å.", "Its binding energy with a vacancy of Sn at 4.47 Å is −0.29 eV, so they repel. There the Cu, which is on Sn, moves 1.21 Å towards the empty site, which is 27% of the way. With other neighbours it is 0.12 eV for Te at 3.16 Å. Each is counted from the solute and the vacancy in cells of their own, with every cell corrected for its strain. A lone vacancy takes 0.13 eV on Sn and 2.00 eV on Te, in the growth for which the heat of solution is given. A kind that takes over 0.3 eV more than the cheapest is rare, and its binding doesn't count.", "No site between the atoms was calculated. Each cell was relaxed again after the Cu, or a lone vacancy's neighbour, had been pushed 0.3 Å off its place, so that no symmetry could hold it. That lowered the cell's energy by 0.41 eV for the lone Cu on Sn, 0.03 eV for the lone Cu on Te, 0.20 eV for the pair with a vacancy of Sn at 4.47 Å, 0.51 eV for the pair with a vacancy of Te at 3.16 Å and 0.32 eV for the lone vacancy of Te, and the results above are for those forms. A lower form may still have been missed. Zero-point motion and the entropy of vibrations are left out.", "Only the neutral solute was calculated. The host's bands only touch or overlap slightly, so the real crystal may have a gap, and a charged solute may then cost less.", "The remaining notes are on the crystal's structure and ground state.", "The ground state's bands, in r²SCAN+rVV10, touch or overlap only slightly, and that functional can close a real gap."]}, "run_times": {"this_property": ["Choice of a supercell: 4 s on 16 vCPUs (AMD EPYC).", "r²SCAN+rVV10 single point (2 atoms, 864 k-points): 3 s on 4 vCPUs (Intel Xeon 6975P-C).", "r²SCAN+rVV10 single point, 2 runs (2 atoms, 864 k-points): 5 to 7 s each on 4 vCPUs (AMD EPYC).", "r²SCAN+rVV10 single point, 29 runs: from 27 s (63 atoms, 3×3×3 k-mesh) to 2.2 min (64 atoms, 3×3×3 k-mesh) on 16 vCPUs (AMD EPYC), summing to 40 min.", "r²SCAN+rVV10 relaxation in a fixed cell, 23 runs (2×2×2 k-mesh): from 17 s (63 atoms, 4 steps) to 3.2 min (63 atoms, 11 steps) on 16 vCPUs (AMD EPYC), summing to 33 min.", "Together these used 19 vCPU-hours.", "Its runs, timed or not, include those on the perfect crystal, but not any shared ones behind its elements' energies and its competing phases."]}}